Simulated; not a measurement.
{"step": "Ru(CO)4* → Ru(CO)3* + CO*", "face": "RuAl(110)", "about": "Part of a network of reactions for the thermal atomic layer deposition of RuAl on itself. The slab was cut from the crystal at rev-vdW-DF2's lattice (a = 2.993 Å), and is 6.3 Å thick, with its lowest 50% of atoms held and Al and Ru outermost. In rev-vdW-DF2 its surface energy is 42% above that of the lowest face that was tried, (100), at chemical potentials midway between those of the film's equilibria with its two neighbouring solids. In rev-vdW-DF2's tests of this slab with Cl, CO and an adatom, a finer k-mesh than the energies' moved an energy of adsorption by up to 0.007 eV (0.4%), a wider cell (where the site was the same) by 0.01 eV (0.6%), and more held layers by 0.05 eV (2.7%), where the percentages are of those energies' mean size. The clean slab has no moment in rev-vdW-DF2, but r²SCAN+rVV10 has a magnetic state that is 1 meV an atom lower, which isn't used.", "method": "Plane-wave PAW DFT in our DFT code. rev-vdW-DF2 made the structures and vibrations, from starts that learned potentials proposed, and r²SCAN+rVV10, optB88-vdW and RPBE are single points on those structures. optB88-vdW is close kin to rev-vdW-DF2, so their agreement shows little, and RPBE has no dispersion, so it binds large fragments too weakly. A star marks what is adsorbed. Each fragment is alone in its cell on a clean face, where a film that grows is crowded and rough. Energies are electronic, with no zero-point energy unless they say so. The slab is Al32Ru32, with its lowest 32 atoms held, in a cell of 1.01 nm² by 22.5 Å, with a dipole correction. Its k-mesh is 2×2 shifted for structures and 3×3 for energies, which are extrapolated from a Gaussian smearing of 0.2 eV. Each energy had a search for lower electronic states. rev-vdW-DF2's also tested for a magnet, and the other methods have spin only where it found one. Wavenumbers are with the slab held still, so by the reduced mass the stretch of a bond to one of its atoms is too low, by up to about half where that atom is much the lighter. Reactants and products are each at their lowest found, and apart, from runs that aren't among those timed here. For a metal complex that any cycle doses, a whole silane, H2, O2, O3 and N2O, that is only among the forms in which it lands from the gas. Free molecules and solids were relaxed in rev-vdW-DF2 too, in cells and meshes of their own, and each method has one cutoff for them and the slab. Atoms count as bonded within 1.22 times the sum of their covalent radii plus 0.1 Å, and hollows of different stacking aren't told apart.", "search": "The learned potential PET-MAD began 18 scans and 40 guesses with the bonds half made, and refined the lowest, which it also tried at 24 other places. Another learned potential climbed from 32 copies of the lowest tops. A second search began from a low pose of Ru(CO)4* that DFT had relaxed. DFT tried 2 of the lowest paths, and a lower one may exist. Moves between sites and conformers are taken to be faster than the step. One calculator jumped between all these structures, which is the likely cause of any warning on its trajectory's energy.", "known_errors": ["Against 15 barriers of small molecules on Ru, Rh, Ir and NiAl, derived from measurements (three are those of functionals that match molecular beams, one of them RPBE), the mean absolute error was 0.41 eV (46% of the mean size) in rev-vdW-DF2, 0.50 (55%) in r²SCAN+rVV10, 0.35 (39%) in optB88-vdW and 0.16 (18%) in RPBE. On average rev-vdW-DF2 put the 7 from the gas 0.56 eV (77%) too low, the 5 splittings on the surface 0.29 eV (31%) too low and the 3 recombinations 0.28 eV (22%) too high. In rev-vdW-DF2, 29 differences between them of over 0.2 eV (0.87 on average) were 58% off, and 86% had the right sign. So rev-vdW-DF2 missed our pass mark (0.2 eV and 25%, with differences under 50% off and 85% right in sign). RPBE met it. Trends between faces are barely tested. No measured case had a halogen, a precursor or a large ligand, or was on Mo or a silicide.", "In all 26 whole reactions that were checked against tabulated enthalpies (of metal halides, carbonyls and RuO₄), all four methods put the way from the gaseous precursor to the film too far uphill, by a mean 1.6 to 1.9 eV a molecule (47% to 57% of the mean size). Their spread doesn't show this error, and how it's shared among the steps is unknown.", "A random 162 steps were searched again on PET-MAD alone, about three times as hard and from another seed. In rev-vdW-DF2 its top was over 0.1 eV lower (about 14% of a typical barrier) in 24, and that much higher in 11. Only 10 of the lower ones were converged saddles that lead to the products, and those were at most 0.5 eV lower.", "As a test of the program alone, VASP made r²SCAN+rVV10 single points on the same structures for 1099 steps of smaller fragments without spin. Its barriers differed from our DFT code's by a mean 0.004 eV (0.6% of their mean size), and by at most 0.03."], "outcome": "The top is a saddle that was converged on DFT's forces, with a negative curvature along its mode. DFT relaxations from its two sides gave the structures before and after it. Those could stop at 0.05 eV/Å, so either may be a shelf and no true minimum. The saddle's mode hardly changes the reacting Ru–O distance, so it's mainly another motion, such as a turn, a slide or an approach to the slab.", "top_above_the_free_molecule_eV": {"rev-vdW-DF2": -4.64, "r²SCAN+rVV10": -5.33, "optB88-vdW": -4.49, "RPBE": -2.97, "range": "2.36 eV, 54% of their mean size (0.84 eV without RPBE)", "signs": "agree"}, "reaction_energy_eV": {"rev-vdW-DF2": 0.12, "r²SCAN+rVV10": 0.25, "optB88-vdW": 0.1, "RPBE": -0.12, "range": "0.37 eV, 251% of their mean size (0.15 eV without RPBE)", "signs": "differ, but only by RPBE's"}, "in_rev-vdW-DF2": {"apart": {"Ru(CO)4*": "Ru to 2 Al and 2 Ru; C to 1 Al and 2 Ru (×3); O to 1 Ru (×2); C to 1 Ru", "Ru(CO)3*": "Ru to 2 Al and 2 Ru; C to 1 Al and 2 Ru (×3); O to 1 Ru", "CO*": "C to 1 Ru"}, "along_the_path": {"before": {"eV_against_the_top_on_the_structures_mesh": -0.38, "parting_Ru1–O7_Å": 2.3, "bonded": "Ru to 1 Al and 2 Ru; C to 1 Ru (×4)"}, "top": {"eV_against_the_top_on_the_structures_mesh": 0.0, "parting_Ru1–O7_Å": 3.6, "bonded": "Ru to 1 Al and 2 Ru; C to 1 Ru (×4)"}, "after": {"eV_against_the_top_on_the_structures_mesh": -0.27, "parting_Ru1–O7_Å": 3.84, "bonded": "Ru to 1 Al and 2 Ru; C to 1 Al and 2 Ru; C to 1 Ru (×3)"}}, "at_the_top": {"bonds_to_the_slab_Å": {"Ru1–Al(s)": [2.45], "Ru1–Ru(s)": [2.57, 2.65], "C2–Ru(s)": [1.88], "C4–Ru(s)": [1.84], "C6–Ru(s)": [1.88], "C8–Ru(s)": [2.01]}, "own_bonds_Å": {"C2–O3": 1.17, "Ru1–O5": 2.2, "C4–O5": 1.21, "C6–O7": 1.16, "Ru1–C8": 1.97, "C8–O9": 1.19}, "bader_charge_e": -1.57, "bader_charges_e": {"Ru1": 0.07, "C2": 0.73, "O3": -1.1, "C4": 0.59, "O5": -1.14, "C6": 0.83, "O7": -1.12, "C8": 0.66, "O9": -1.09}, "work_function_eV": {"clean": 4.91, "with_it": 5.56}, "d_band_centre_of_the_bonded_atoms_when_clean_eV": -0.83, "moment_of_the_cell_μB": 0.71, "largest_move_of_a_slab_atom_Å": 0.22, "wavenumbers_cm-1": "111i 41 48 57 66 92 108 130 171 206 242 258 382 387 392 407 425 432 436 437 450 479 481 1629 1745 1869 1931", "structure_Å": "Ru1 0.00 0.00 2.06; C2 -2.31 -1.16 1.86; O3 -2.70 -1.53 2.90; C4 1.17 -2.48 1.75; O5 0.72 -1.96 2.75; C6 3.51 -0.27 1.94; O7 3.44 -0.12 3.10; C8 0.24 1.96 2.10; O9 0.50 2.66 3.02; Al(s) 1.09 -0.62 -0.05; Ru(s) 0.00 1.80 0.11; Ru(s) -1.67 -0.57 0.19; Ru(s) 1.80 -3.10 0.13; Ru(s) 3.64 -0.54 0.09"}}, "notes": ["Past the top further bonds part, to give Ru(CO)2* + 2 CO*, so the path doesn't end at the equation's products, and any backward rate follows only from detailed balance."], "doubts": ["Some of these results are doubtful; see the notes after them."], "notes_on_the_results": {"doubts": ["Ru(CO)4* has a ligand that touches its Ru only by another atom than the usual C, which is 2.55 Å away.", "Ru(CO)4* has a ligand that touches its Ru only by another atom than the usual C, which is 2.88 Å away.", "Ru(CO)4* is 0.19 eV higher in rev-vdW-DF2 in the lowest pose found with no bond past the usual limit.", "The top has a moment, but r²SCAN+rVV10 would make the whole slab a magnet. So that method ran without spin, and its energy includes rev-vdW-DF2's change with spin, of -0.01 eV.", "On PET-MAD the molecule broke as it landed in 40 of 112 tries, so it probably also has a faster way to split than this one."]}, "run_times": ["a search for a fragment's poses with the learned potential PET-MAD (73 atoms): 1,107 s on 16 vCPUs (Intel Xeon).", "a search for a step's saddles with the learned potential PET-MAD, 2 runs (73 atoms): 985 to 999 s each on 16 vCPUs (AMD EPYC, Intel Xeon).", "rev-vdW-DF2 search for a saddle and its ends in our DFT code, with the learned potential PET-MAD choosing the steps, 3 runs (73 atoms): 1,138 to 1,997 s each on 16 vCPUs (AMD EPYC, Intel Xeon).", "rev-vdW-DF2 relaxation of a slab in our DFT code (64 atoms): 22 s on 16 vCPUs (AMD EPYC).", "rev-vdW-DF2 single point on a slab in our DFT code, with a search for lower electronic states, 4 runs (64 to 73 atoms): 37 to 566 s each on 16 vCPUs (AMD EPYC, Intel Xeon).", "r²SCAN+rVV10 single point on a slab in our DFT code, with a search for lower electronic states, 2 runs (64 to 73 atoms): 60 to 149 s each on 16 vCPUs (AMD EPYC, Intel Xeon).", "optB88-vdW single point on a slab in our DFT code, with a search for lower electronic states, 2 runs (64 to 73 atoms): 61 to 413 s each on 16 vCPUs (Intel Xeon).", "RPBE single point on a slab in our DFT code, with a search for lower electronic states, 2 runs (64 to 73 atoms): 22 to 147 s each on 16 vCPUs (AMD EPYC, Intel Xeon).", "searches for saddles and their ends with a learned potential, and not DFT (73 atoms): 35 s on one shared H100.", "rev-vdW-DF2 force constants of an adsorbate by finite differences in our DFT code, 2 runs (73 atoms): 481 to 616 s each on 16 vCPUs (AMD EPYC, Intel Xeon)."]}